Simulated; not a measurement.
{"formula": "Rb2LiPdBr6", "space_group": "R-3m", "property": "electric field gradients and quadrupole couplings", "method": {"name": "r²SCAN+rVV10", "program": "dft", "known_error": "In our tests on 74 crystals, none a known magnet or with a U, 83 quadrupole couplings lay typically 10% from the measured ones, but small ones can be far off, and in four salts with nearly degenerate d orbitals Fe's Mössbauer splittings were mostly 1.6 to 3 times too large."}, "notes": ["The gradients are for atoms at rest. Vzz is the tensor's principal value of largest size. A coupling is the size of eQVzz/h, for the isotope's tabulated quadrupole moment Q (Stone, IAEA, INDC(NDS)-0833, 2021). A site's number counts its element's sites in the structure's order.", "The gradients are those of the magnetic state, whose order, uneven filling of the orbitals or slight distortion can give a site a gradient or an asymmetry that the structure's symmetry forbids. Where it makes a site's atoms differ, the largest is given. An NQR line leaves out the hyperfine field of that order, which would split it.", "The remaining notes are on the crystal's structure and ground state.", "Without a U, r²SCAN+rVV10 can turn an insulating oxide or halide with moments into a metal.", "r²SCAN+rVV10 can give a metal moments that are too large, or that the real one lacks, and can choose the wrong order."], "caution": "Some of these results are doubtful; see the notes after them.", "structure": {"cell": {"a": 7.304, "c": 37.269}, "sites": [["Rb", "6c", 0, 0, 0.1231], ["Rb", "6c", 0, 0, 0.2956], ["Li", "6c", 0, 0, 0.4185], ["Pd", "3a", 0, 0, 0], ["Pd", "3b", 0, 0, 0.5], ["Br", "18h", 0.1659, 0.8341, 0.4606], ["Br", "18h", 0.1641, 0.8359, 0.0399]], "relaxed_in": "r²SCAN+rVV10", "starting_structure": "a calculated one from the Alexandria database"}, "values": {"sites": {"Rb1": {"Vzz_1e21_V_per_m2": 0.62, "asymmetry": 0.0, "isotope": "87Rb", "quadrupole_coupling_size_MHz": 2.01, "highest_NQR_line_MHz": 1.01}, "Rb2": {"Vzz_1e21_V_per_m2": 1.44, "asymmetry": 0.0, "isotope": "87Rb", "quadrupole_coupling_size_MHz": 4.65, "highest_NQR_line_MHz": 2.33}, "Li": {"Vzz_1e21_V_per_m2": 0.02}, "Pd1": {"Vzz_1e21_V_per_m2": null}, "Pd2": {"Vzz_1e21_V_per_m2": null}, "Br1": {"Vzz_1e21_V_per_m2": 39.1, "asymmetry": 0.15, "Vzz_axis": "towards a neighbouring Pd", "isotope": "79Br", "quadrupole_coupling_size_MHz": 292, "highest_NQR_line_MHz": 147}, "Br2": {"Vzz_1e21_V_per_m2": 40.7, "asymmetry": 0.02, "Vzz_axis": "along its bonds to Li and Pd", "isotope": "79Br", "quadrupole_coupling_size_MHz": 304, "highest_NQR_line_MHz": 152}}}, "ground_state": {"method": "r²SCAN+rVV10", "program": "dft", "energy_above_hull_meV_per_atom": 37, "magnetic_order": "ferromagnetic", "kind_of_order_is_decided_in_this_method": false}, "notes_on_the_results": {"notes": ["In 10²¹ V/m², Vzz comes out as +0.44 (asymmetry 0.00) at Pd1 and +0.39 (asymmetry 0.00) at Pd2. That isn't given as a value, since it's what is left of large parts that cancel, on which our codes have disagreed.", "By Löwdin's projections, Br1's p orbital along the axis of Vzz holds 1.61 electrons, and the two across it 1.94 each on average; Br2's p orbital along the axis of Vzz holds 1.61 electrons, and the two across it 1.95 each on average. These counts move charge from anions to cations, so they compare only between sites with like neighbours, and to about 0.03 electron. In our tests such counts followed large changes of a gradient, but not always those of about 10%.", "At Rb1, Rb2 and Li, a coarser mesh of k-points may change the gradient by up to a quarter, or by 0.04 × 10²¹ V/m² where it is small.", "At Li the asymmetry comes out as 0.00, and 7Li's coupling and highest NQR line as 0.022 and 0.011 MHz. Only Vzz is given as a value, and it shows only that the gradient is near zero, since in a metal so small a one may be mostly the k-mesh's noise.", "The remaining notes are on the crystal's structure and ground state.", "The magnetic order is undecided, since the lowest states are too close to rank with confidence.", "The Pd ions lie on a symmetry axis and, by a rough count from the net moment, may have their d level partly filled. Uniform strains that split it led to no clearly lower state, but no run started from a Jahn–Teller distortion that alternates from ion to ion. So r²SCAN+rVV10 could have missed a gap that needs such a distortion, or an order of the orbitals or charges."]}, "run_times": {"this_property": ["r²SCAN+rVV10 single point with electric field gradients, 2 runs (20 atoms, spin-polarised): 51 s (196 k-points) and 90 s (392 k-points) on 16 vCPUs (Intel Xeon).", "r²SCAN+rVV10 single point (20 atoms, 196 k-points, spin-polarised): 53 s on 16 vCPUs (Intel Xeon).", "Together these used 52 vCPU-minutes."]}}